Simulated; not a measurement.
{"formula": "SnS2", "space_group": "Fd-3m", "property": "large polarons", "method": {"name": "r²SCAN, by Fröhlich's model and Feynman's solution of it, from the band masses, the Born charges and the vibrations at Γ", "program": "dft", "known_error": "In our tests on six simple semiconductors and halides, the electrons' coupling lay within 20% of the value that follows from measurements in five (listed by Devreese, arXiv:cond-mat/0004497) and was half of it in CuCl (whose measured phonon we took from memory), and holes, edges of d or f bands and compounds of Pb, Bi or Po weren't tested."}, "notes": ["Spin–orbit coupling is left out. Where the edge is made of the p, d or f levels of Sn, it can change a mass severalfold, and the other values change with the mass.", "Masses are in electron masses, at the polar phonons' energy from each band edge, and α is the Fröhlich coupling. The model leaves out short-range forces, which can trap a carrier whatever its α.", "Here k is in the reciprocal vectors of the cell that is given.", "The remaining notes are on the crystal's structure and ground state.", "The gap in r²SCAN is typically 20 to 30% too narrow, by our tests."], "structure": {"origin_choice": 2, "cell": {"a": 10.44}, "sites": [["Sn", "16c", 0, 0, 0], ["S", "32e", 0.2469, 0.2469, 0.2469]], "relaxed_in": "r²SCAN", "starting_structure": "a calculated one from the Materials Project"}, "values": {"electron_frohlich_coupling": 1.05, "electron_polaron_binding_meV": 36, "electron_polaron_mass_m_e": 0.53, "hole_frohlich_coupling": 1.71, "hole_polaron_binding_meV": 58, "hole_polaron_mass_m_e": 1.4, "mean_longitudinal_polar_phonon_meV": 33}, "ground_state": {"method": "r²SCAN", "program": "dft", "energy_above_hull_meV_per_atom": 0, "magnetic_order": "none"}, "notes_on_the_results": {"notes": ["ε∞ is 6.37 and ε₀ is 12.6, and 1/ε∞ − 1/ε₀, as a mean over directions, is 0.0774. The longitudinal polar modes that screen most lie between 18 and 42 meV.", "Electrons, at Γ: the conductivity mass is 0.44, and α uses ⟨√m⟩² = 0.44, over 3 bands. Summed over the polar modes, α is 1.05, and with a mean phonon of 33 meV the length √(ħ/2mω) is 16.0 Å. The polaron is bound by 35.6 meV, and its mass is 0.53.", "Holes, at a point near k = (0.67, 0.67, 0): the conductivity mass is 0.91, and α uses ⟨√m⟩² = 1.2. Summed over the polar modes, α is 1.71, and with a mean phonon of 33 meV the length √(ħ/2mω) is 9.8 Å. The polaron is bound by 58.5 meV, and its mass is 1.4. With the band's anisotropy, the coupling is taken to add to the polaron's mass as α = 2.29 would in a round band. By direction and band, the masses run from about 0.39 to 2.7 or more, so one mass stands for them only roughly."]}, "run_times": {"this_property": ["r²SCAN DFPT Γ-point phonons, permittivity and Born charges with their ground state (12 atoms, 4×4×4 k-mesh, 4×4×4 k-mesh for the field's response in a reduced basis): 2.1 min on 16 vCPUs (AMD EPYC).", "r²SCAN single point with band energies, 2 runs (12 atoms, 3×3×3 k-mesh): 3 s (bands at 1 k-point) and 11 s (bands at 49 k-points) on 4 vCPUs (AMD EPYC).", "r²SCAN single point with band energies (12 atoms, 3×3×3 k-mesh, bands at 99 k-points): 6 s on 16 vCPUs (AMD EPYC).", "Together these used 37 vCPU-minutes."]}}